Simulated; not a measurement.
{"series": "Binding of L, with a charge of 0, to give In(III) with 1 × L, at a net charge of +3", "what_changes": "the ligand L", "about": "These values are gathered from the members' own records, and the series may have further members that aren't given here. A pair of members is compared in the methods that have both. The methods disagree on it if two put it in opposite orders, each by more than any stated margin, and it's otherwise too close to tell if one is within that margin. Signs are counted likewise. A percentage is null where the mean size is within the margin. Agreement between methods doesn't show that they're right.", "quantities": [{"quantity": "log₁₀ K of binding, with 12 outer waters", "methods_and_checks": ["Single points in def2-TZVPD and SMD water, with any CCSD(T) in a local approximation (DLPNO) and near its basis limit, on B3LYP-D4's structures and vibrations of the lowest forms that a learned potential proposed, at 25 °C. Any CCSD(T) has ωB97M-V's outer waters. All methods share their arrangements, which scatter by about 6 kJ/mol a solute, so small differences between members may be chance. Against 553 binding constants that were measured, or follow from measured constants, ωB97M-V's values with 12 outer waters were 2.5 powers of ten off on average (50% of their mean size), with a mean error of +1.8. The other methods' average misses were: PBE0-D3(BJ) 3.3, r²SCAN-D4 2.9, CCSD(T) 2.5 (on 131). Between like-charged cases that differ only in the ion or the ligand, the 2741 changes were off by 67% of their measured mean size, and 92% of the 1754 of a power of ten or more had the right sign. Within one oxidation state, the 2708 changes were off by 67% of their measured mean size, and 92% of the 1736 of a power of ten or more had the right sign. The check of ωB97M-V, whose marks were 2 powers of ten, 50% and 85%, was missed."], "members": [{"member": "1,2,3-triazole, as C₂H₃N₃", "note": "[In(H₂O)₆]³⁺ + C₂H₃N₃ ⇌ [In(C₂H₃N₃)(H₂O)₅]³⁺ + H₂O.", "ωB97M-V": 2.9, "PBE0-D3(BJ)": 3.2, "r²SCAN-D4": 2.8, "CCSD(T)": 3.3}, {"member": "1,2,4-triazole, as C₂H₃N₃", "note": "[In(H₂O)₆]³⁺ + C₂H₃N₃ ⇌ [In(C₂H₃N₃)(H₂O)₅]³⁺ + H₂O. Its record lists a doubt.", "ωB97M-V": 2.1, "PBE0-D3(BJ)": 2.2, "r²SCAN-D4": 1.7, "CCSD(T)": 2.3}, {"member": "1,3-diaminopropane, as C₃H₁₀N₂", "note": "[In(H₂O)₆]³⁺ + C₃H₁₀N₂ ⇌ [In(C₃H₁₁N₂)(OH)(H₂O)₄]³⁺ + H₂O.", "ωB97M-V": 12.2, "PBE0-D3(BJ)": 13.1, "r²SCAN-D4": 12.2, "CCSD(T)": 12.8}, {"member": "2,2′-bipyridine, as C₁₀H₈N₂", "note": "[In(H₂O)₆]³⁺ + C₁₀H₈N₂ ⇌ [In(C₁₀H₈N₂)(H₂O)₄]³⁺ + 2 H₂O.", "ωB97M-V": 7.8, "PBE0-D3(BJ)": 9.5, "r²SCAN-D4": 7.8}, {"member": "3-amino-1,2,4-triazole, as C₂H₄N₄", "note": "[In(H₂O)₆]³⁺ + C₂H₄N₄ ⇌ [In(C₂H₄N₄)(H₂O)₅]³⁺ + H₂O.", "ωB97M-V": 3.9, "PBE0-D3(BJ)": 3.4, "r²SCAN-D4": 3.3, "CCSD(T)": 3.5}, {"member": "acetonitrile, as C₂H₃N", "note": "[In(H₂O)₆]³⁺ + C₂H₃N ⇌ [In(C₂H₃N)(H₂O)₅]³⁺ + H₂O.", "ωB97M-V": -0.8, "PBE0-D3(BJ)": 0.0, "r²SCAN-D4": -0.5, "CCSD(T)": -1.7}, {"member": "ammonia, as NH₃", "note": "[In(H₂O)₆]³⁺ + NH₃ ⇌ [In(NH₃)(H₂O)₅]³⁺ + H₂O.", "ωB97M-V": 7.1, "PBE0-D3(BJ)": 7.1, "r²SCAN-D4": 6.4, "CCSD(T)": 7.2}, {"member": "benzimidazole, as C₇H₆N₂", "note": "[In(H₂O)₆]³⁺ + C₇H₆N₂ ⇌ [In(C₇H₆N₂)(H₂O)₅]³⁺ + H₂O.", "ωB97M-V": 3.9, "PBE0-D3(BJ)": 3.5, "r²SCAN-D4": 3.1}, {"member": "benzotriazole, as C₆H₅N₃", "note": "[In(H₂O)₆]³⁺ + C₆H₅N₃ ⇌ [In(C₆H₅N₃)(H₂O)₅]³⁺ + H₂O.", "ωB97M-V": 0.9, "PBE0-D3(BJ)": 0.7, "r²SCAN-D4": 0.5}, {"member": "diethylenetriamine, as C₄H₁₃N₃", "note": "[In(H₂O)₆]³⁺ + C₄H₁₃N₃ ⇌ [In(C₄H₁₃N₃)(H₂O)₃]³⁺ + 3 H₂O.", "ωB97M-V": 15.3, "PBE0-D3(BJ)": 16.8, "r²SCAN-D4": 13.1, "CCSD(T)": 17.0}, {"member": "ethanolamine, as C₂H₇NO", "note": "[In(H₂O)₆]³⁺ + C₂H₇NO ⇌ [In(C₂H₇NO)(H₂O)₄]³⁺ + 2 H₂O. Its record lists a doubt.", "ωB97M-V": 5.4, "PBE0-D3(BJ)": 6.3, "r²SCAN-D4": 4.8, "CCSD(T)": 6.2}, {"member": "ethylene glycol, as C₂H₆O₂", "note": "[In(H₂O)₆]³⁺ + C₂H₆O₂ ⇌ [In(C₂H₆O₂)(H₂O)₅]³⁺ + H₂O. Its record lists a doubt.", "ωB97M-V": -0.8, "PBE0-D3(BJ)": -0.9, "r²SCAN-D4": -1.1, "CCSD(T)": -0.9}, {"member": "ethylenediamine, as C₂H₈N₂", "note": "[In(H₂O)₆]³⁺ + C₂H₈N₂ ⇌ [In(C₂H₈N₂)(H₂O)₄]³⁺ + 2 H₂O. Its record lists a doubt.", "ωB97M-V": 12.8, "PBE0-D3(BJ)": 13.5, "r²SCAN-D4": 11.6, "CCSD(T)": 13.8}, {"member": "hydrazine, as N₂H₄", "note": "[In(H₂O)₆]³⁺ + N₂H₄ ⇌ [In(N₂H₅)(OH)(H₂O)₄]³⁺ + H₂O.", "ωB97M-V": 1.7, "PBE0-D3(BJ)": 1.8, "r²SCAN-D4": 1.8, "CCSD(T)": 2.3}, {"member": "hydroxylamine, as NH₂OH", "note": "[In(H₂O)₆]³⁺ + NH₂OH ⇌ [In(NH₂OH)(H₂O)₅]³⁺ + H₂O.", "ωB97M-V": 3.7, "PBE0-D3(BJ)": 4.0, "r²SCAN-D4": 3.9, "CCSD(T)": 4.0}, {"member": "imidazole, as C₃H₄N₂", "note": "[In(H₂O)₆]³⁺ + C₃H₄N₂ ⇌ [In(C₃H₄N₂)(H₂O)₅]³⁺ + H₂O.", "ωB97M-V": 6.3, "PBE0-D3(BJ)": 5.8, "r²SCAN-D4": 5.3, "CCSD(T)": 6.7}, {"member": "methylamine, as CH₅N", "note": "[In(H₂O)₆]³⁺ + CH₅N ⇌ [In(CH₅N)(H₂O)₅]³⁺ + H₂O.", "ωB97M-V": 5.4, "PBE0-D3(BJ)": 6.2, "r²SCAN-D4": 5.5, "CCSD(T)": 5.9}, {"member": "pyrazole, as C₃H₄N₂", "note": "[In(H₂O)₆]³⁺ + C₃H₄N₂ ⇌ [In(C₃H₄N₂)(H₂O)₅]³⁺ + H₂O. Its record lists a doubt.", "ωB97M-V": 2.5, "PBE0-D3(BJ)": 2.0, "r²SCAN-D4": 1.8, "CCSD(T)": 2.6}, {"member": "pyridine, as C₅H₅N", "note": "[In(H₂O)₆]³⁺ + C₅H₅N ⇌ [In(C₅H₅N)(H₂O)₅]³⁺ + H₂O.", "ωB97M-V": 5.7, "PBE0-D3(BJ)": 6.7, "r²SCAN-D4": 6.0, "CCSD(T)": 5.9}, {"member": "thiazole, as C₃H₃NS", "note": "[In(H₂O)₆]³⁺ + C₃H₃NS ⇌ [In(C₃H₃NS)(H₂O)₅]³⁺ + H₂O.", "ωB97M-V": 1.6, "PBE0-D3(BJ)": 2.4, "r²SCAN-D4": 1.5, "CCSD(T)": 1.6}, {"member": "thiourea, as CH₄N₂S", "note": "[In(H₂O)₆]³⁺ + CH₄N₂S ⇌ [In(CH₄N₂S)(H₂O)₅]³⁺ + H₂O. Its record lists a doubt.", "ωB97M-V": 1.2, "PBE0-D3(BJ)": 1.5, "r²SCAN-D4": 0.7, "CCSD(T)": 1.0}, {"member": "triethanolamine, as C₆H₁₅NO₃", "note": "[In(H₂O)₆]³⁺ + C₆H₁₅NO₃ ⇌ [In(C₆H₁₅NO₃)(H₂O)₃]³⁺ + 3 H₂O.", "ωB97M-V": 7.4, "PBE0-D3(BJ)": 5.5, "r²SCAN-D4": 6.3}, {"member": "triethylenetetramine, as C₆H₁₈N₄", "note": "[In(H₂O)₆]³⁺ + C₆H₁₈N₄ ⇌ [In(C₆H₁₈N₄)(H₂O)₂]³⁺ + 4 H₂O.", "ωB97M-V": 21.7, "PBE0-D3(BJ)": 23.6, "r²SCAN-D4": 19.2}, {"member": "urea, as CH₄N₂O", "note": "[In(H₂O)₆]³⁺ + CH₄N₂O ⇌ [In(CH₄N₂O)(H₂O)₅]³⁺ + H₂O.", "ωB97M-V": 0.5, "PBE0-D3(BJ)": 0.8, "r²SCAN-D4": 0.3, "CCSD(T)": 0.6}], "agreement": {"margin": 0.5, "all methods": {"on_each_member's_sign": {"agree": 21, "disagree": 0, "too_close_to_tell": 3}, "on_each_pair's_order": {"agree": 242, "disagree": 7, "too_close_to_tell": 27}}, "PBE0-D3(BJ) against ωB97M-V": {"on_each_member's_sign": {"agree": 22, "disagree": 0, "too_close_to_tell": 2}, "on_each_pair's_order": {"agree": 244, "disagree": 4, "too_close_to_tell": 28}, "mean_difference": 0.346, "mean_absolute_difference_as_percent_of_the_mean_size": 12.4, "mean_absolute_difference_in_changes_between_members_as_percent_of_their_mean_size": 16.1}, "r²SCAN-D4 against ωB97M-V": {"on_each_member's_sign": {"agree": 21, "disagree": 0, "too_close_to_tell": 3}, "on_each_pair's_order": {"agree": 247, "disagree": 2, "too_close_to_tell": 27}, "mean_difference": -0.517, "mean_absolute_difference_as_percent_of_the_mean_size": 10.8, "mean_absolute_difference_in_changes_between_members_as_percent_of_their_mean_size": 13.2}, "CCSD(T) against ωB97M-V": {"on_each_member's_sign": {"agree": 18, "disagree": 0, "too_close_to_tell": 1}, "on_each_pair's_order": {"agree": 154, "disagree": 0, "too_close_to_tell": 17}, "mean_difference": 0.284, "mean_absolute_difference_as_percent_of_the_mean_size": 9.4, "mean_absolute_difference_in_changes_between_members_as_percent_of_their_mean_size": 12.2}}}, {"quantity": "log₁₀ K of binding, with no outer waters", "methods_and_checks": ["Single points in def2-TZVPD and SMD water, with any CCSD(T) in a local approximation (DLPNO) and near its basis limit, on B3LYP-D4's structures and vibrations of the lowest forms that a learned potential proposed, at 25 °C. Each species' form was chosen by ωB97M-V, allowing for outer waters, and so needn't be its lowest without them, or in another method. Against 553 binding constants that were measured, or follow from measured constants, ωB97M-V's values with no outer waters were 9.3 powers of ten off on average (185% of their mean size), with a mean error of +9.3. The other methods' average misses were: PBE0-D3(BJ) 10.0, r²SCAN-D4 10.1, LC-ωPBE-D3(BJ) 10.4, CCSD(T) 9.1 (on 188). Between like-charged cases that differ only in the ion or the ligand, the 2741 changes were off by 121% of their measured mean size, and 93% of the 1754 of a power of ten or more had the right sign. Within one oxidation state, the 2708 changes were off by 120% of their measured mean size, and 93% of the 1736 of a power of ten or more had the right sign. The check of ωB97M-V, whose marks were 2 powers of ten, 50% and 85%, was missed."], "members": [{"member": "1,2,3-triazole, as C₂H₃N₃", "note": "[In(H₂O)₆]³⁺ + C₂H₃N₃ ⇌ [In(C₂H₃N₃)(H₂O)₅]³⁺ + H₂O.", "ωB97M-V": 1.9, "PBE0-D3(BJ)": 2.6, "r²SCAN-D4": 1.9, "LC-ωPBE-D3(BJ)": 3.0, "CCSD(T)": 2.3}, {"member": "1,2,4-triazole, as C₂H₃N₃", "note": "[In(H₂O)₆]³⁺ + C₂H₃N₃ ⇌ [In(C₂H₃N₃)(H₂O)₅]³⁺ + H₂O. Its record lists a doubt.", "ωB97M-V": 1.5, "PBE0-D3(BJ)": 2.1, "r²SCAN-D4": 1.3, "LC-ωPBE-D3(BJ)": 2.5, "CCSD(T)": 1.7}, {"member": "1,3-diaminopropane, as C₃H₁₀N₂", "note": "[In(H₂O)₆]³⁺ + C₃H₁₀N₂ ⇌ [In(C₃H₁₁N₂)(OH)(H₂O)₄]³⁺ + H₂O.", "ωB97M-V": 14.8, "PBE0-D3(BJ)": 16.9, "r²SCAN-D4": 16.2, "LC-ωPBE-D3(BJ)": 16.6, "CCSD(T)": 15.3}, {"member": "2,2′-bipyridine, as C₁₀H₈N₂", "note": "[In(H₂O)₆]³⁺ + C₁₀H₈N₂ ⇌ [In(C₁₀H₈N₂)(H₂O)₄]³⁺ + 2 H₂O.", "ωB97M-V": 12.0, "PBE0-D3(BJ)": 13.8, "r²SCAN-D4": 12.4, "LC-ωPBE-D3(BJ)": 14.4}, {"member": "3-amino-1,2,4-triazole, as C₂H₄N₄", "note": "[In(H₂O)₆]³⁺ + C₂H₄N₄ ⇌ [In(C₂H₄N₄)(H₂O)₅]³⁺ + H₂O.", "ωB97M-V": 4.3, "PBE0-D3(BJ)": 5.4, "r²SCAN-D4": 4.4, "LC-ωPBE-D3(BJ)": 5.7, "CCSD(T)": 4.0}, {"member": "acetonitrile, as C₂H₃N", "note": "[In(H₂O)₆]³⁺ + C₂H₃N ⇌ [In(C₂H₃N)(H₂O)₅]³⁺ + H₂O.", "ωB97M-V": -1.4, "PBE0-D3(BJ)": -0.8, "r²SCAN-D4": -1.3, "LC-ωPBE-D3(BJ)": -0.6, "CCSD(T)": -2.3}, {"member": "ammonia, as NH₃", "note": "[In(H₂O)₆]³⁺ + NH₃ ⇌ [In(NH₃)(H₂O)₅]³⁺ + H₂O.", "ωB97M-V": 8.8, "PBE0-D3(BJ)": 9.7, "r²SCAN-D4": 9.0, "LC-ωPBE-D3(BJ)": 9.6, "CCSD(T)": 8.9}, {"member": "benzimidazole, as C₇H₆N₂", "note": "[In(H₂O)₆]³⁺ + C₇H₆N₂ ⇌ [In(C₇H₆N₂)(H₂O)₅]³⁺ + H₂O.", "ωB97M-V": 5.0, "PBE0-D3(BJ)": 5.6, "r²SCAN-D4": 4.5, "LC-ωPBE-D3(BJ)": 6.4}, {"member": "benzotriazole, as C₆H₅N₃", "note": "[In(H₂O)₆]³⁺ + C₆H₅N₃ ⇌ [In(C₆H₅N₃)(H₂O)₅]³⁺ + H₂O.", "ωB97M-V": 0.4, "PBE0-D3(BJ)": 1.2, "r²SCAN-D4": 0.4, "LC-ωPBE-D3(BJ)": 1.6}, {"member": "diethylenetriamine, as C₄H₁₃N₃", "note": "[In(H₂O)₆]³⁺ + C₄H₁₃N₃ ⇌ [In(C₄H₁₃N₃)(H₂O)₃]³⁺ + 3 H₂O.", "ωB97M-V": 25.8, "PBE0-D3(BJ)": 28.1, "r²SCAN-D4": 25.5, "LC-ωPBE-D3(BJ)": 29.4, "CCSD(T)": 27.5}, {"member": "ethanolamine, as C₂H₇NO", "note": "[In(H₂O)₆]³⁺ + C₂H₇NO ⇌ [In(C₂H₇NO)(H₂O)₄]³⁺ + 2 H₂O. Its record lists a doubt.", "ωB97M-V": 8.8, "PBE0-D3(BJ)": 9.5, "r²SCAN-D4": 8.6, "LC-ωPBE-D3(BJ)": 10.3, "CCSD(T)": 9.7}, {"member": "ethylene glycol, as C₂H₆O₂", "note": "[In(H₂O)₆]³⁺ + C₂H₆O₂ ⇌ [In(C₂H₆O₂)(H₂O)₅]³⁺ + H₂O. Its record lists a doubt.", "ωB97M-V": -0.5, "PBE0-D3(BJ)": -0.3, "r²SCAN-D4": -0.3, "LC-ωPBE-D3(BJ)": -0.6, "CCSD(T)": -0.6}, {"member": "ethylenediamine, as C₂H₈N₂", "note": "[In(H₂O)₆]³⁺ + C₂H₈N₂ ⇌ [In(C₂H₈N₂)(H₂O)₄]³⁺ + 2 H₂O. Its record lists a doubt.", "ωB97M-V": 16.7, "PBE0-D3(BJ)": 18.3, "r²SCAN-D4": 16.8, "LC-ωPBE-D3(BJ)": 18.9, "CCSD(T)": 17.7}, {"member": "hydrazine, as N₂H₄", "note": "[In(H₂O)₆]³⁺ + N₂H₄ ⇌ [In(N₂H₅)(OH)(H₂O)₄]³⁺ + H₂O.", "ωB97M-V": 5.0, "PBE0-D3(BJ)": 6.6, "r²SCAN-D4": 6.7, "LC-ωPBE-D3(BJ)": 6.1, "CCSD(T)": 5.5}, {"member": "hydroxylamine, as NH₂OH", "note": "[In(H₂O)₆]³⁺ + NH₂OH ⇌ [In(NH₂OH)(H₂O)₅]³⁺ + H₂O.", "ωB97M-V": 3.3, "PBE0-D3(BJ)": 4.3, "r²SCAN-D4": 4.3, "LC-ωPBE-D3(BJ)": 4.1, "CCSD(T)": 3.7}, {"member": "imidazole, as C₃H₄N₂", "note": "[In(H₂O)₆]³⁺ + C₃H₄N₂ ⇌ [In(C₃H₄N₂)(H₂O)₅]³⁺ + H₂O.", "ωB97M-V": 6.7, "PBE0-D3(BJ)": 7.2, "r²SCAN-D4": 6.3, "LC-ωPBE-D3(BJ)": 7.8, "CCSD(T)": 7.0}, {"member": "methylamine, as CH₅N", "note": "[In(H₂O)₆]³⁺ + CH₅N ⇌ [In(CH₅N)(H₂O)₅]³⁺ + H₂O.", "ωB97M-V": 6.7, "PBE0-D3(BJ)": 7.5, "r²SCAN-D4": 6.8, "LC-ωPBE-D3(BJ)": 7.5, "CCSD(T)": 7.2}, {"member": "pyrazole, as C₃H₄N₂", "note": "[In(H₂O)₆]³⁺ + C₃H₄N₂ ⇌ [In(C₃H₄N₂)(H₂O)₅]³⁺ + H₂O. Its record lists a doubt.", "ωB97M-V": 3.0, "PBE0-D3(BJ)": 3.6, "r²SCAN-D4": 2.7, "LC-ωPBE-D3(BJ)": 4.1, "CCSD(T)": 3.1}, {"member": "pyridine, as C₅H₅N", "note": "[In(H₂O)₆]³⁺ + C₅H₅N ⇌ [In(C₅H₅N)(H₂O)₅]³⁺ + H₂O.", "ωB97M-V": 4.3, "PBE0-D3(BJ)": 5.0, "r²SCAN-D4": 4.3, "LC-ωPBE-D3(BJ)": 5.4, "CCSD(T)": 4.4}, {"member": "thiazole, as C₃H₃NS", "note": "[In(H₂O)₆]³⁺ + C₃H₃NS ⇌ [In(C₃H₃NS)(H₂O)₅]³⁺ + H₂O.", "ωB97M-V": 2.1, "PBE0-D3(BJ)": 2.5, "r²SCAN-D4": 1.5, "LC-ωPBE-D3(BJ)": 3.4, "CCSD(T)": 2.0}, {"member": "thiourea, as CH₄N₂S", "note": "[In(H₂O)₆]³⁺ + CH₄N₂S ⇌ [In(CH₄N₂S)(H₂O)₅]³⁺ + H₂O. Its record lists a doubt.", "ωB97M-V": 2.2, "PBE0-D3(BJ)": 3.4, "r²SCAN-D4": 2.2, "LC-ωPBE-D3(BJ)": 3.4, "CCSD(T)": 1.9}, {"member": "triethanolamine, as C₆H₁₅NO₃", "note": "[In(H₂O)₆]³⁺ + C₆H₁₅NO₃ ⇌ [In(C₆H₁₅NO₃)(H₂O)₃]³⁺ + 3 H₂O.", "ωB97M-V": 13.8, "PBE0-D3(BJ)": 13.3, "r²SCAN-D4": 12.8, "LC-ωPBE-D3(BJ)": 14.9}, {"member": "triethylenetetramine, as C₆H₁₈N₄", "note": "[In(H₂O)₆]³⁺ + C₆H₁₈N₄ ⇌ [In(C₆H₁₈N₄)(H₂O)₂]³⁺ + 4 H₂O.", "ωB97M-V": 33.6, "PBE0-D3(BJ)": 36.5, "r²SCAN-D4": 33.0, "LC-ωPBE-D3(BJ)": 38.4}, {"member": "urea, as CH₄N₂O", "note": "[In(H₂O)₆]³⁺ + CH₄N₂O ⇌ [In(CH₄N₂O)(H₂O)₅]³⁺ + H₂O.", "ωB97M-V": 2.1, "PBE0-D3(BJ)": 2.2, "r²SCAN-D4": 2.0, "LC-ωPBE-D3(BJ)": 2.2, "CCSD(T)": 2.2}], "agreement": {"margin": 0.5, "all methods": {"on_each_member's_sign": {"agree": 22, "disagree": 0, "too_close_to_tell": 2}, "on_each_pair's_order": {"agree": 250, "disagree": 0, "too_close_to_tell": 26}}, "PBE0-D3(BJ) against ωB97M-V": {"on_each_member's_sign": {"agree": 22, "disagree": 0, "too_close_to_tell": 2}, "on_each_pair's_order": {"agree": 258, "disagree": 0, "too_close_to_tell": 18}, "mean_difference": 0.971, "mean_absolute_difference_as_percent_of_the_mean_size": 13.2, "mean_absolute_difference_in_changes_between_members_as_percent_of_their_mean_size": 9.6}, "r²SCAN-D4 against ωB97M-V": {"on_each_member's_sign": {"agree": 22, "disagree": 0, "too_close_to_tell": 2}, "on_each_pair's_order": {"agree": 254, "disagree": 0, "too_close_to_tell": 22}, "mean_difference": 0.0458, "mean_absolute_difference_as_percent_of_the_mean_size": 5.1, "mean_absolute_difference_in_changes_between_members_as_percent_of_their_mean_size": 7.4}, "LC-ωPBE-D3(BJ) against ωB97M-V": {"on_each_member's_sign": {"agree": 22, "disagree": 0, "too_close_to_tell": 2}, "on_each_pair's_order": {"agree": 260, "disagree": 0, "too_close_to_tell": 16}, "mean_difference": 1.4, "mean_absolute_difference_as_percent_of_the_mean_size": 18.3, "mean_absolute_difference_in_changes_between_members_as_percent_of_their_mean_size": 11.5}, "CCSD(T) against ωB97M-V": {"on_each_member's_sign": {"agree": 18, "disagree": 0, "too_close_to_tell": 1}, "on_each_pair's_order": {"agree": 156, "disagree": 0, "too_close_to_tell": 15}, "mean_difference": 0.268, "mean_absolute_difference_as_percent_of_the_mean_size": 7.1, "mean_absolute_difference_in_changes_between_members_as_percent_of_their_mean_size": 8.9}}}, {"quantity": "the product's shortest bond from the centre to that ligand, in Å", "methods_and_checks": ["B3LYP-D4 in C-PCM water, with no outer waters. Each species' form was chosen by ωB97M-V, allowing for outer waters, and so needn't be its lowest without them, or in another method."], "members": [{"member": "1,2,3-triazole, as C₂H₃N₃", "note": "In [In(C₂H₃N₃)(H₂O)₅]³⁺.", "B3LYP-D4": 2.198}, {"member": "1,2,4-triazole, as C₂H₃N₃", "note": "In [In(C₂H₃N₃)(H₂O)₅]³⁺.", "B3LYP-D4": 2.194}, {"member": "1,3-diaminopropane, as C₃H₁₀N₂", "note": "In [In(C₃H₁₁N₂)(OH)(H₂O)₄]³⁺.", "B3LYP-D4": 2.233}, {"member": "2,2′-bipyridine, as C₁₀H₈N₂", "note": "In [In(C₁₀H₈N₂)(H₂O)₄]³⁺.", "B3LYP-D4": 2.215}, {"member": "3-amino-1,2,4-triazole, as C₂H₄N₄", "note": "In [In(C₂H₄N₄)(H₂O)₅]³⁺.", "B3LYP-D4": 2.168}, {"member": "acetonitrile, as C₂H₃N", "note": "In [In(C₂H₃N)(H₂O)₅]³⁺.", "B3LYP-D4": 2.186}, {"member": "ammonia, as NH₃", "note": "In [In(NH₃)(H₂O)₅]³⁺.", "B3LYP-D4": 2.193}, {"member": "benzimidazole, as C₇H₆N₂", "note": "In [In(C₇H₆N₂)(H₂O)₅]³⁺.", "B3LYP-D4": 2.158}, {"member": "benzotriazole, as C₆H₅N₃", "note": "In [In(C₆H₅N₃)(H₂O)₅]³⁺.", "B3LYP-D4": 2.195}, {"member": "diethylenetriamine, as C₄H₁₃N₃", "note": "In [In(C₄H₁₃N₃)(H₂O)₃]³⁺.", "B3LYP-D4": 2.248}, {"member": "ethanolamine, as C₂H₇NO", "note": "In [In(C₂H₇NO)(H₂O)₄]³⁺.", "B3LYP-D4": 2.215}, {"member": "ethylene glycol, as C₂H₆O₂", "note": "In [In(C₂H₆O₂)(H₂O)₅]³⁺.", "B3LYP-D4": 2.223}, {"member": "ethylenediamine, as C₂H₈N₂", "note": "In [In(C₂H₈N₂)(H₂O)₄]³⁺.", "B3LYP-D4": 2.238}, {"member": "hydrazine, as N₂H₄", "note": "In [In(N₂H₅)(OH)(H₂O)₄]³⁺.", "B3LYP-D4": 2.369}, {"member": "hydroxylamine, as NH₂OH", "note": "In [In(NH₂OH)(H₂O)₅]³⁺.", "B3LYP-D4": 2.117}, {"member": "imidazole, as C₃H₄N₂", "note": "In [In(C₃H₄N₂)(H₂O)₅]³⁺.", "B3LYP-D4": 2.156}, {"member": "methylamine, as CH₅N", "note": "In [In(CH₅N)(H₂O)₅]³⁺.", "B3LYP-D4": 2.203}, {"member": "pyrazole, as C₃H₄N₂", "note": "In [In(C₃H₄N₂)(H₂O)₅]³⁺.", "B3LYP-D4": 2.173}, {"member": "pyridine, as C₅H₅N", "note": "In [In(C₅H₅N)(H₂O)₅]³⁺.", "B3LYP-D4": 2.192}, {"member": "thiazole, as C₃H₃NS", "note": "In [In(C₃H₃NS)(H₂O)₅]³⁺.", "B3LYP-D4": 2.193}, {"member": "thiourea, as CH₄N₂S", "note": "In [In(CH₄N₂S)(H₂O)₅]³⁺.", "B3LYP-D4": 2.501}, {"member": "triethanolamine, as C₆H₁₅NO₃", "note": "In [In(C₆H₁₅NO₃)(H₂O)₃]³⁺.", "B3LYP-D4": 2.271}, {"member": "triethylenetetramine, as C₆H₁₈N₄", "note": "In [In(C₆H₁₈N₄)(H₂O)₂]³⁺.", "B3LYP-D4": 2.247}, {"member": "urea, as CH₄N₂O", "note": "In [In(CH₄N₂O)(H₂O)₅]³⁺.", "B3LYP-D4": 2.123}]}]}